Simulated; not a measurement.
{"formula": "VNi7", "space_group": "P-6m2", "property": "magnetic ground state among collinear orders", "method": {"name": "r²SCAN", "program": "dft", "known_error": "On metals of V to Ni other than oxides and halides in our tests, it told rightly whether a magnet has a net moment or is an antiferromagnet in 82 of 96, made strong magnets' net moments 14% too large on average, and gave moments to 13 of 22 that have no magnetic order. Its competing phases and elements may have used any of our builds. Put on one zero, their energies agreed within 0.13 meV per atom in nine of ten, but about one magnetic run in fifty ended in another state."}, "notes": ["The moments are spins alone, and a site's is that within a sphere whose radius is about 0.4 of its atom's shortest bond.", "A label such as Ni1 counts that element's sites, in the structure's order.", "Moments that are too large can reverse the polarisation's sign, as they do in iron.", "In our tests r²SCAN made most magnetic metals' net moments too large, a few by over half. A weak moment can be several times too large, and even a large one may not be real."], "caution": "Some of these results are doubtful; see the notes after them.", "values": {"magnetic_order": "ferrimagnetic", "kind_of_order_is_decided_in_this_method": false, "net_moment_μB_per_formula_unit": 1.45, "magnetisation_T": 0.2, "site_moments_μB": {"V": -0.39, "Ni1": 0.67, "Ni2": 0.21, "Ni3": 0.26}, "spin_polarisation_at_fermi_level_percent": -69, "list_of_orders": [{"order": "the ground state's order (spins opposed in all of the Ni3–V pairs at 2.47 Å, none of the Ni1–Ni3 pairs at 2.48 Å and none of the Ni1–Ni1 pairs at 4.01 Å)", "energy_meV_per_magnetic_atom": 0}, {"order": "spins opposed in 1/3 of the Ni1–Ni3 pairs at 2.48 Å and none of the Ni1–Ni1 pairs at 4.01 Å (no moment on V and 0.2 to 0.6 μB on only 6/7 of the Ni)", "energy_meV_per_magnetic_atom": 2.9}, {"order": "spins opposed in none of the Ni1–Ni3 pairs at 2.48 Å and all of the Ni1–Ni1 pairs at 4.01 Å (no moment on V and 0.3 to 0.7 μB on only 4/7 of the Ni)", "energy_meV_per_magnetic_atom": 3.1}]}, "structure": {"cell": {"a": 4.955, "c": 4.013}, "sites": [["V", "1a", 0, 0, 0], ["Ni", "1d", "1/3", "2/3", 0.5], ["Ni", "3j", 0.499, 0.501, 0], ["Ni", "3k", 0.832, 0.168, 0.5]], "relaxed_in": "r²SCAN", "starting_structure": "a calculated one from the Alexandria database"}, "ground_state": {"method": "r²SCAN", "program": "dft", "energy_above_hull_meV_per_atom": 69}, "notes_on_the_results": {"notes": ["By their coarse meshes of k-points, the list's energies can be several meV off.", "The polarisation is averaged over about 0.1 eV, and is negative since it favours the minority spin.", "The magnetic order is undecided, since the lowest states are too close to rank with confidence. One of them has opposed spins and no net moment, and the values are for another. Spins are opposed in all of the Ni1–V pairs at 3.49 Å and in none of the Ni1–Ni1 pairs at 4.01 Å.", "This is the lowest state found from 12 collinear starts. The list's distances and energies, per magnetic atom, are from rougher runs with fewer k-points, on the structure relaxed from parallel spins. Some spins of a parallel start turned over by themselves, so there is no relaxed parallel state to compare with. The list leaves out the state without moments, which lies at +18.7. The atoms that count as magnetic here are all of the V and 1/7 of the Ni."]}}